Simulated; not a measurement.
{"formula": "Au4SiSb", "space_group": "P-1", "property": "band gap", "method": {"name": "HSE06, without phonons or spin–orbit coupling, but for the values that name the coupling", "program": "dft", "known_error": "In our tests HSE06 closed several narrow gaps, of up to 0.3 eV, and an optical one of 0.75 eV. A zero can also be false where the real crystal has a lower symmetry."}, "caution": "The crystal's structure or ground state is in some doubt; see the notes after the results.", "structure": {"cell": {"a": 4.73, "b": 6.907, "c": 8.096, "alpha": 99.2, "beta": 89.99, "gamma": 69.69}, "sites": [["Au", "2i", 0.0223, 0.34, 0.1], ["Au", "2i", -0.1497, 0.8913, 0.3991], ["Au", "2i", 0.3489, 0.9105, 0.8772], ["Au", "2i", 0.302, 0.4009, 0.4312], ["Si", "2i", -0.1347, 0.2537, 0.3641], ["Sb", "2i", 0.4531, 0.2803, 0.8361]], "relaxed_in": "r²SCAN", "starting_structure": "a calculated one from the Alexandria database"}, "values": {"band_gap_eV": 0.0, "band_gap_with_spin_orbit_eV": 0.0}, "ground_state": {"method": "r²SCAN", "program": "dft", "energy_above_hull_meV_per_atom": 24, "band_gap_eV": 0.0, "band_gap_with_spin_orbit_eV": 0.0, "magnetic_order": "none"}, "notes_on_the_results": {"notes": ["When HSE06 is made self-consistent with spin–orbit coupling, there is still no gap.", "The remaining notes are on the crystal's structure and ground state.", "The crystal's relaxation moved far from the starting structure."]}, "run_times": {"this_property": ["HSE06 single point with band energies (12 atoms, 72 k-points, bands at 8 k-points): 96 s on 16 vCPUs (Intel Xeon).", "r²SCAN+SOC single point with band energies (12 atoms, 120 k-points, with a search for the band edges over many further k-points): 74 s on 16 vCPUs (Intel Xeon).", "HSE06+SOC single point with band energies (12 atoms, 72 k-points, bands at 3 k-points): 6.7 min on 32 vCPUs (Intel Xeon).", "Together these used 4.3 vCPU-hours."]}}